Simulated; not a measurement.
{"formula": "SmRu2Ge2", "space_group": "I4/mmm", "property": "Mössbauer parameters", "of": {"nucleus": "99Ru"}, "method": {"name": "r²SCAN", "program": "our DFT code", "known_error": "In our tests its isomer shifts missed 11 measured ones by 0.06 mm/s on average, of a range of 1.9."}, "notes": ["The parameters are for atoms at rest. Velocities are for the γ ray of 89.4 keV. The coupling is eQVzz, for the excited level's tabulated quadrupole moment Q of +231 mb (Stone, IAEA, INDC(NDS)-0833, 2021).", "The isomer shift is against Ru metal, from the density at the nucleus by a straight line that is fitted to the measured shifts of 11 sites. Four of those are complex ions, which we calculated in salts of our own choice. We haven't compared this nucleus's calculated couplings with measured ones. Any hyperfine field from the 4f moments of Sm is left out.", "The remaining notes are on the crystal's structure and ground state.", "Sm is calculated as trivalent, with its 4f electrons held in the core, so their moment and levels are left out. Its PAW file is pslibrary's, regenerated with an added f projector that was set by agreement with VASP."], "values": {"sites": {"Ru": {"isomer_shift_mm_per_s": -0.46, "quadrupole_coupling_mm_per_s": 0.34, "Vzz_1e21_V_per_m2": 4.41, "asymmetry": 0, "Vzz_axis": "along c"}}}, "structure": {"cell": {"a": 4.259, "c": 9.913}, "sites": [["Sm", "2a", 0, 0, 0], ["Ru", "4d", 0, 0.5, 0.25], ["Ge", "4e", 0, 0, 0.3675]], "relaxed_in": "r²SCAN", "starting_structure": "a measured one from the Crystallography Open Database"}, "ground_state": {"method": "r²SCAN", "program": "our DFT code", "energy_above_hull_meV_per_atom": 0, "magnetic_order_without_4f_moments": "none"}, "notes_on_the_results": {"notes": ["By Löwdin's projections, Ru's d orbitals hold 7.52 electrons, and dxy + dx²−y² − (dxz + dyz)/2 − dz² is −0.17, with z along the axis of Vzz. These counts move charge from anions to cations, so they compare only between sites with like neighbours, and to about 0.03 electron. A positive imbalance makes Vzz more positive, but uneven p orbitals, which aren't counted, often outweigh it."]}, "run_times": {"this_property": ["Our DFT code, r²SCAN single point with electric field gradients, 2 runs (5 atoms): 13 s (2,025 k-points) and 34 s (4,500 k-points) on 4 vCPUs (AMD EPYC).", "Our DFT code, r²SCAN single point (5 atoms, 972 k-points): 9 s on 4 vCPUs (AMD EPYC).", "Together these used 3.7 vCPU-minutes."]}}